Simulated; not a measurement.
{"formula": "KFe2Cl6", "space_group": "P-1", "property": "Bader charges", "method": {"name": "r²SCAN+U+rVV10 (U = 2.5 eV on Fe), with Bader's analysis of the density", "program": "our DFT code", "known_error": "In our tests on over 100 crystals, our DFT code's and VASP's mean charges of an element differed by 0.01 e in the median, and by about 0.3 e at most, in perchlorates, where our DFT code's match a calculation with all the electrons."}, "notes": ["Sites are numbered by element in the order of the structure's list, and are given only where an element's atoms differ by 0.05 e or more.", "A Bader charge is not an oxidation state: in a salt it's usually smaller, and in an alloy it also counts how the atoms share the space.", "Our own script averages the atoms' charges, and gives any maximum of the density on a bond between two like atoms of a non-metal or metalloid to those atoms.", "The remaining notes are on the crystal's structure and ground state.", "In our tests on five chlorides and bromides, the gap in r²SCAN with a U was up to 1.5 eV too narrow.", "r²SCAN+U+rVV10 can choose the wrong magnetic order, or give one to a crystal that really has none.", "With a U, an order of the d orbitals can distort a crystal far more than it really does."], "caution": "The crystal's structure or ground state is in some doubt; see the notes after the results.", "structure": {"cell": {"a": 5.745, "b": 8.898, "c": 9.522, "alpha": 81.73, "beta": 88.27, "gamma": 76.02}, "sites": [["K", "2i", 0.2468, 0.0736, 0.2807], ["Fe", "2i", 0.0333, 0.3328, 0.6336], ["Fe", "2i", 0.4942, 0.6629, 0.095], ["Cl", "2i", 0.0209, 0.6032, 0.6252], ["Cl", "2i", 0.1243, 0.3171, 0.8975], ["Cl", "2i", 0.2067, 0.0704, 0.6247], ["Cl", "2i", 0.2816, 0.8986, 0.0092], ["Cl", "2i", 0.388, 0.6842, 0.3347], ["Cl", "2i", 0.4795, 0.3989, 0.1472]], "relaxed_in": "r²SCAN+U+rVV10 (U = 2.5 eV on Fe)", "starting_structure": "a calculated one from the Alexandria database"}, "values": {"mean_charges_e": {"K": 0.89, "Fe": 1.5, "Cl": -0.65}, "charges_of_unlike_sites_e": {"Fe1": 1.36, "Fe2": 1.64, "Cl1": -0.7, "Cl2": -0.61, "Cl3": -0.74, "Cl4": -0.58, "Cl5": -0.65, "Cl6": -0.61}, "mean_basin_volumes_Å3": {"K": 22.3, "Fe": 11.0, "Cl": 30.7}}, "ground_state": {"method": "r²SCAN+U+rVV10", "program": "our DFT code", "energy_above_hull_meV_per_atom": 61, "magnetic_order": "antiferromagnetic"}, "notes_on_the_results": {"notes": ["The basins leave out 2% of the cell, where the density is under 0.001 electrons per bohr³.", "The remaining notes are on the crystal's structure and ground state.", "The crystal's relaxation began in space group C2/c with 18 atoms in the primitive cell, and didn't keep that symmetry.", "Against the structure on which the magnetic orders were first compared, the lowest one's relaxation strains the crystal by up to 8.9% and shifts atoms by up to 1.27 Å."]}, "run_times": {"this_property": ["Our DFT code, r²SCAN+U+rVV10 single point with Bader charges (36 atoms, 80 k-points, spin-polarised): 3.4 min on 16 vCPUs (AMD EPYC)."]}}